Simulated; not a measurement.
{"formula": "Li2EuGeS4", "space_group": "I-42m", "property": "the gap and the moments in HISS, a hybrid with two range separations", "method": {"name": "a middle-range hybrid, starting from the crystal as relaxed in r²SCAN", "program": "our DFT code", "run_in": "HISS", "in_general": "HISS has exact exchange only at middle range (Lucero et al., 2012). Spin–orbit coupling and zero-point motion are left out. Allowing for those, in our tests it usually beat HSE06 in main-group semiconductors above 1.5 eV (tetrahedral ones mostly within 0.3), copper and silver halides, and wide-gap ionic crystals, though there it stays too narrow. Narrower gaps were too wide, and transition-metal oxides' by up to 3 eV. Our DFT code gives the levels and the moments, and our own scripts find the band edges among them.", "caveats": ["With divalent europium a hybrid's gap can depend on the code. In HSE06, on the same structures of 18 such crystals, VASP's gap was 6 to about 75% narrower than that of our DFT code, with a median of 13%. The difference was mostly about 0.2 eV, so it matters most in narrow gaps. Our DFT code is probably nearer to HSE06's own result, since its all-electron and PAW gaps agreed within 3% in three such crystals, though no independent code has confirmed that.", "The authors of HISS fitted its three parameters partly to the band gaps of a small set of solids, and this crystal may have been among them."]}, "notes": ["Our DFT code calculated the crystal as relaxed in r²SCAN, with no atom moved and in its magnetic order, in HISS, which has exact exchange only at middle range, on PBE: at most 36%, where two electrons are 0.8 Å apart, and none where they meet or are far apart."], "values": {"band_gap_by_HISS_in_eV": 2.78, "excess_of_the_least_direct_gap_over_the_band_gap_by_HISS_in_eV": 0.07}, "structure": {"cell": {"a": 6.539, "c": 7.691}, "sites": [["Li", "4d", 0, 0.5, 0.25], ["Eu", "2a", 0, 0, 0], ["Ge", "2b", 0, 0, 0.5], ["S", "8i", 0.1973, 0.1973, 0.336]], "relaxed_in": "r²SCAN", "starting_structure": "a measured one from the Crystallography Open Database"}, "notes_on_the_results": {"notes": ["Band gap (HISS): 2.78 eV, indirect. The least direct gap is 2.85 eV. That is in the zone of the magnetic cell, which is twice as large as the crystal's primitive cell and folds its bands. r²SCAN's own gap is 0.36 eV, and its least direct gap is 0.39 eV. With divalent europium the gap in other hybrids depends on the code: VASP's is usually narrower than our DFT code's.", "Moments in HISS: Eu 6.92 (6.87 before) μB, with a net moment of 0.00 μB per formula unit."]}, "run_times": {"this_calculation": ["Our DFT code, HISS single point (16 atoms, 32 k-points, spin-polarised): 89 s on 16 vCPUs (AMD EPYC)."]}}